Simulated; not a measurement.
{"formula": "Li(NH3)B3H8", "space_group": "Cc", "property": "Pockels effect", "method": {"name": "r²SCAN perturbation theory for χ⁽²⁾, the Raman tensors and the Born charges, and r²SCAN+rVV10 finite displacements for the vibrations at Γ, in a clamped cell at 0 K and at low optical frequency", "program": "The DFT code, with our own scripts for combining those by Veithen, Gonze and Ghosez's formula", "known_error": "The error of these figures isn't known, since our tests against measurement counted no such run."}, "notes": ["The groups that contain hydrogen are held in one orientation here. In a real crystal such groups often turn or are disordered, which can average their share of the effect away.", "The remaining notes are on the crystal's structure and ground state.", "The gap in r²SCAN+rVV10 is typically 20 to 30% too narrow, by our tests."], "values": {"largest_r_pm_per_V": null, "largest_n3r_pm_per_V": null, "largest_n3r_over_the_permittivity_along_the_field_pm_per_V": null}, "structure": {"cell": {"a": 8.288, "b": 8.709, "c": 7.927, "beta": 109.76}, "sites": [["Li", "4a", 0, 0.1104, 0], ["B", "4a", 0.0521, 0.2383, 0.6235], ["B", "4a", 0.1317, 0.0704, 0.7589], ["B", "4a", 0.4072, 0.4011, 0.1602], ["N", "4a", 0.477, 0.1698, 0.5581], ["H", "4a", 0.065, 0.2408, 0.4767], ["H", "4a", 0.067, 0.3591, 0.6999], ["H", "4a", -0.0022, 0.3496, 0.1901], ["H", "4a", 0.1864, 0.0414, 0.2055], ["H", "4a", 0.1858, 0.0771, 0.9204], ["H", "4a", 0.2177, 0.1772, 0.7226], ["H", "4a", 0.332, 0.5063, 0.5473], ["H", "4a", 0.3339, 0.382, 0.2667], ["H", "4a", 0.3604, 0.1234, 0.4909], ["H", "4a", 0.3703, 0.2771, 0.0727], ["H", "4a", 0.5637, 0.1026, 0.528]], "relaxed_in": "r²SCAN+rVV10", "starting_structure": "a measured one from the Crystallography Open Database"}, "ground_state": {"method": "r²SCAN+rVV10", "program": "dft", "energy_above_hull_meV_per_atom": 78, "magnetic_order": "none"}, "notes_on_the_results": {"notes": ["This run failed a check, so its figures are only in these notes, as calculated, and aren't given as values. A polar vibration, at 51 cm⁻¹, is too near zero to tell whether the crystal would distort, since for such a vibration a real frequency under 60 cm⁻¹ can't be told from an imaginary one. That vibration's kinetic energy is 55% B, 30% H and 14% N. The polar vibrations' springs are so weak, above all that of the one at 109 cm⁻¹, that an error of 0.06 eV/Å² in the force constants could change the result by more than a quarter. That vibration's kinetic energy is 46% N, 30% H and 22% B.", "The electrons' response keeps r²SCAN's own gap, which is about 6.7 eV on its k-mesh, though a mesh can miss the band edges. The cell is clamped, as above its acoustic resonances, so the part that a piezoelectric strain adds is left out.", "r in pm/V, with its electrons' and its ions' parts in brackets, and x along a, y along b and z normal to both: r₆₂ = +0.81 (+0.05, +0.76), r₅₃ = +0.80 (+0.03, +0.77), r₃₃ = −0.75 (−0.07, −0.68), r₄₂ = +0.65 (−0.08, +0.73), r₅₁ = −0.59 (−0.16, −0.43), r₁₃ = −0.46 (−0.16, −0.30), and the other independent entries are smaller.", "The largest coefficient for any polarisation of the light and direction of the field is 1.62 pm/V, for light polarised at θ = 40° from z and φ = 180° from x, and a field at θ = 29° from z and φ = 180° from x. The clamped permittivity along that field is 3.75.", "Of that coefficient, taken as positive, the electrons give +0.22 pm/V and the ions +1.39. The ions' largest parts come from the vibrations at 109 cm⁻¹ (+0.94 pm/V, with its kinetic energy 46% on N, 30% on H and 22% on B) and 464 cm⁻¹ (+0.36 pm/V, with 69% on H, 17% on Li and 13% on N). An assumed error of 0.06 eV/Å² in the force constants could change the largest r by about 0.63 pm/V.", "The electrons' refractive index n at low frequency is 1.534 for light polarised at θ = 35° from z and φ = 180° from x; 1.535 along b; 1.552 at θ = 55° from z and φ = 0° from x (x lies along a, and z is normal to a and b). A field E changes the refractive index n by −n³rE/2.", "The product n³r reaches 5.83 pm/V, for about the same light and field as r.", "The ratio of n³r to the clamped permittivity along the field reaches 1.56 pm/V, for about the same light and field as r.", "The remaining notes are on the crystal's structure and ground state.", "Its volume ends 11% smaller than in the measured structure from which it began. The calculation leaves out thermal and zero-point expansion."]}, "run_times": {"this_property": ["r²SCAN DFPT Raman tensors and χ⁽²⁾ with their ground state (32 atoms, 18 k-points, 48-point k-mesh for the density and further k-points of its own for the field's response): 30 s on 16 vCPUs (AMD EPYC).", "r²SCAN+rVV10 finite-difference Γ-point phonons with their ground state (32 atoms, 45 k-points): 2.5 min on 16 vCPUs (AMD EPYC).", "r²SCAN DFPT permittivity and Born charges with their ground state (32 atoms, 45 k-points, further k-points of its own for the field's response): 11 s on 16 vCPUs (AMD EPYC).", "Together these used 50 vCPU-minutes."]}}